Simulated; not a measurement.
{"material": "P-3m1 Sb₂Te(0001) on Pm-3n Nb₃Ge(111)", "family": "joints between two conductors", "design": {"substrate": "Nb3Ge", "film": "Sb2Te", "fit": 1}, "method": "One abrupt interface between two stoichiometric slabs in vacuum, at 0 K, with the film strained to the substrate. Indices are on the axes of each space group's standard setting. Each crystal was relaxed beforehand in r²SCAN+rVV10 in VASP. The learned potential PET-MAD ranked its faces and endings, and with D3 chose the arrangement, and but for magnetic metals and some other magnets set the film's thinning and inner displacements and each slab's far face, which DFT holds as they are. r²SCAN+rVV10 in our DFT code (PAW, 480 eV, dipole correction) relaxed up to 6 Å on each side of the interface, and the same atoms of each slab alone, for up to three pairs of endings. The values are those of the pair with the highest work of separation less the cost of its two cuts, which is the potential's less what the bare slabs gain in DFT.", "check_against_measurements": {"summary": "The works were compared with published values for 30 pairs. The 6 pairs of solid elements, whose values rest on estimated surface energies, were 0.27 J/m² off (root mean square), but the 24 of a metal on a carbide, nitride or boride, mostly measured as liquid drops and then raised by 28% (the median by which the solid metals' calculated surface energies exceed their liquids' measured surface tensions), were 1.3 J/m² too high on average, and their differences hardly beat predicting none (1.15 against 1.26 J/m²). The work functions of 41 faces, nearly all of elements, were 0.31 eV off, and 0.11 eV too low on average. Works between other compounds, and the distance, are unchecked. About a fifth of the library was added after this comparison: most of its magnets, ordered alloys and semimetals, every crystal of over 24 atoms, and those with Pr, Nd or a noble gas.", "properties": {"work of separation": {"bar": "missed, with an error in a change of 1.18 J/m², against a bar of 0.45 and 1.44 for predicting no change", "least_change_taken_as_resolved": "1.45 J/m²"}, "contact potential": {"bar": "missed, with an error in a change of 0.41 eV, against a bar of 0.30 and 0.82 for predicting no change", "least_change_taken_as_resolved": "0.45 eV"}}}, "warnings": ["Nothing tests how far the two crystals would react in time, or whether this interface could be grown. Other faces, endings or oxygen contents can give very different values."], "caution": "Some of these results are doubtful; see the notes after them.", "substrate": {"formula": "Nb3Ge", "space_group": "Pm-3n", "lattice_lengths_A": [5.134, 5.134, 5.134], "face": "(111)", "cells_in_the_ending": 1, "outer_planes_before_relaxing": "Nb₃, Ge at 0.7 Å, Nb₃ at 1.5 Å, Ge at 2.2 Å", "on_the_relaxed_bare_face": "each element's outermost atom lies at a depth of 0.0 Å for Nb and 0.7 Å for Ge", "bare_work_function_eV": 3.68}, "film": {"formula": "Sb2Te", "space_group": "P-3m1", "lattice_lengths_A": [4.316, 4.316, 17.768], "face": "(0001)", "cells_in_the_ending": 1, "outer_planes_before_relaxing": "Te, Sb at 1.7 Å", "on_the_relaxed_bare_face": "each element's outermost atom lies at a depth of 0.0 Å for Te and 1.7 Å for Sb", "note": "The lattice lengths are the unstrained crystal's, and the bare levels the strained film's.", "bare_work_function_eV": 4.04}, "fit": "3 cells of Sb₂Te(0001) on 1 of Nb₃Ge(111), with [01-10] along [10-1], in 45.6 Å² and 59 atoms; the film is strained by −2.9% and −2.9% in the plane and +4.6% along its normal", "values": {"work_of_separation_J_per_m2": 2.26, "shortest_distance_across_A": 2.83, "contact_potential_eV": 0.36}, "standard_errors": {}, "definitions": {"work_of_separation_J_per_m2": "The energy to part the interface into two relaxed slabs, with the film still strained.", "shortest_distance_across_A": "The shortest distance between an atom of the substrate and one of the film.", "contact_potential_eV": "The film's work function less the substrate's, on the bare faces that join."}, "search": ["the learned potential PET-MAD, with D3's dispersion, relaxed 64 placings of 4 pairs of endings, and has a work of separation of 2.59 J/m² for this one", "Nb₃Ge ends, before relaxing and in one cell of its face, in Nb₃, Ge at 0.7 Å, Nb₃ at 1.5 Å, Ge at 2.2 Å", "Sb₂Te ends, before relaxing and in one cell of its face, in Te, Sb at 1.7 Å"], "other_endings": ["in the same DFT with Sb₂Te ending in Sb, Sb at 1.5 Å, which ranks 0.12 J/m² behind: contact potential +0.37 eV and work of separation 2.14 J/m², with a bare work function of 4.04 eV for Sb₂Te and Sb–Nb nearest across (its joined cell's furthest atom, of Sb, moved 0.73 Å)", "in the same DFT with Nb₃Ge ending in Ge, Nb₃ at 0.7 Å, Ge at 1.5 Å, Nb₃ at 2.2 Å and Sb₂Te ending in Sb, Sb at 1.5 Å, which ranks 0.84 J/m² behind: contact potential +0.07 eV and work of separation 1.44 J/m², with a bare work function of 3.98 eV for Nb₃Ge, a bare work function of 4.04 eV for Sb₂Te and Sb–Nb nearest across (its joined cell's furthest atom, of Ge, moved 0.42 Å)"], "bonding": "shortest distance across 2.83 Å (Te–Nb, the film's atom first); contacts within 1.17 times their covalent radii and 0.7 Å of both atoms' shortest: Te–Nb 26.3 per nm² at 2.83–2.99 Å, Sb–Nb 6.6 per nm² at 2.97–2.98 Å", "structure": {"cell_A": [[7.26, 0.0, 0.0], [-3.63, 6.287, 0.0], [0.0, 0.0, 43.2]], "symbols": "Ge Nb Nb Nb Ge Nb Nb Nb Ge Nb Nb Nb Ge Nb Nb Nb Ge Nb Nb Nb Ge Nb Nb Nb Ge Nb Nb Nb Ge Nb Nb Nb Sb Sb Sb Sb Te Sb Te Sb Te Sb Sb Sb Sb Te Sb Te Sb Te Sb Sb Sb Sb Te Sb Te Sb Te", "substrate_atoms": 32, "positions_from_the_learned_potential_A": [[0.01, 4.2, 7.42], [2.86, 4.65, 8.02], [1.81, 0.16, 8.03], [6.23, 1.49, 8.03], [3.63, 2.1, 8.87], [0.98, 5.76, 9.39], [-1.85, 4.26, 9.39], [0.87, 2.57, 9.39], [0.0, 0.0, 10.21], [2.71, 0.49, 10.89], [5.48, 2.11, 10.89], [2.7, 3.7, 10.89], [0.0, 4.19, 11.63], [0.9, 1.59, 12.38], [1.8, 6.27, 12.38], [-2.7, 4.72, 12.38], [3.63, 2.1, 13.11], [-0.9, 2.61, 13.86], [1.82, 4.21, 13.86], [-0.92, 5.76, 13.86], [-3.63, 6.29, 14.59], [4.57, 3.72, 15.31], [1.75, 2.1, 15.31], [4.57, 0.47, 15.31], [0.0, 4.19, 16.12], [2.69, 4.76, 16.82], [-1.83, 6.24, 16.82], [-0.85, 1.58, 16.82], [3.63, 2.1, 17.21], [0.78, 5.87, 18.31], [-1.84, 4.04, 18.31], [1.06, 2.68, 18.31], [1.21, 2.12, 35.78], [-0.0, 0.02, 34.2], [-1.21, 2.12, 31.83], [1.21, 2.12, 30.25], [-0.0, 0.02, 27.53], [-1.21, 2.11, 25.78], [1.19, 2.17, 23.72], [-0.0, 0.01, 21.99], [5.88, 1.58, 19.66], [-2.42, 4.21, 35.78], [3.63, 2.12, 34.2], [2.42, 4.21, 31.83], [-2.42, 4.22, 30.25], [3.63, 2.11, 27.53], [2.42, 4.21, 25.78], [-2.36, 4.2, 23.72], [3.63, 2.11, 22.08], [2.96, 4.31, 19.67], [4.84, 0.02, 35.78], [-0.0, 4.22, 34.2], [2.42, 0.02, 31.83], [4.84, 0.02, 30.25], [-0.0, 4.21, 27.53], [2.42, 0.02, 25.78], [1.17, 6.26, 23.71], [-0.0, 4.19, 20.62], [2.07, 0.42, 19.67]], "relaxed_positions_A": [[0.01, 4.2, 7.42], [2.86, 4.65, 8.02], [1.81, 0.16, 8.03], [6.23, 1.49, 8.03], [3.63, 2.1, 8.87], [0.98, 5.76, 9.39], [-1.85, 4.26, 9.39], [0.87, 2.57, 9.39], [0.0, 0.0, 10.21], [2.71, 0.49, 10.89], [5.48, 2.11, 10.89], [2.7, 3.7, 10.89], [0.0, 4.19, 11.63], [0.9, 1.59, 12.38], [1.8, 6.27, 12.38], [-2.7, 4.72, 12.38], [3.63, 2.1, 13.11], [-0.92, 2.6, 13.88], [1.84, 4.19, 13.87], [-0.91, 5.78, 13.88], [-3.63, 6.29, 14.58], [4.58, 3.74, 15.34], [1.73, 2.09, 15.34], [4.58, 0.45, 15.34], [0.01, 4.19, 16.1], [2.69, 4.75, 16.82], [-1.82, 6.24, 16.82], [-0.86, 1.59, 16.82], [3.63, 2.1, 17.21], [0.79, 5.88, 18.32], [-1.85, 4.03, 18.32], [1.07, 2.67, 18.32], [1.21, 2.11, 35.94], [-0.0, 0.02, 34.37], [-1.22, 2.11, 31.99], [1.2, 2.11, 30.42], [-0.0, 0.01, 27.69], [-1.21, 2.11, 25.94], [1.19, 2.16, 23.86], [-0.0, 0.02, 22.06], [5.89, 1.59, 19.67], [-2.42, 4.21, 35.94], [3.63, 2.11, 34.37], [2.41, 4.21, 31.99], [-2.43, 4.21, 30.42], [3.63, 2.11, 27.69], [2.42, 4.2, 25.94], [-2.37, 4.19, 23.86], [3.63, 2.11, 22.26], [2.95, 4.32, 19.68], [4.84, 0.02, 35.94], [-0.0, 4.21, 34.37], [2.41, 0.02, 31.99], [4.83, 0.02, 30.42], [-0.0, 4.2, 27.69], [2.42, 0.01, 25.94], [1.17, 6.26, 23.86], [0.01, 4.19, 20.64], [2.06, 0.4, 19.67]], "largest_force_eV_per_A": 0.028}, "notes_on_the_results": {"warnings": ["Sb₂Te has few states at its Fermi level, which its faces, strain or doping can therefore move, and it's calculated without spin–orbit coupling.", "The joined cell has rearranged, moving an atom of Sb in Sb₂Te by 1.3 Å, and another search could end elsewhere.", "The crystals have begun to react or mix, and the values include that. These atoms have lost at least half of their shortest bonds to their own crystal, and are bonded to the other: 1 Sb of Sb₂Te (from Te to Nb)."]}, "run_times": ["structure search with the learned potential PET-MAD and D3 (59 atoms): 118 s on 16 vCPUs (Intel Xeon).", "r²SCAN+rVV10 relaxation of a slab in our DFT code, 7 runs (27 to 59 atoms): 52 to 238 s each on 16 vCPUs (AMD EPYC, Intel Xeon).", "r²SCAN+rVV10 single point of a slab in our DFT code, 3 runs (59 atoms): 164 to 213 s each on 60 vCPUs (AMD EPYC, Intel Xeon).", "r²SCAN+rVV10 single point of a slab in our DFT code, 4 runs (27 to 32 atoms): 72 to 172 s each on 16 vCPUs (AMD EPYC, Intel Xeon)."]}